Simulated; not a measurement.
{"formula": "ScMn2BC", "space_group": "Cmcm", "property": "surface energy and work function", "of": {"face": "(1 0 0)", "termination": "ScMn2BC, with ScMn2BC at 1.64 Å beneath it as cut"}, "method": {"name": "r²SCAN on a slab", "program": "dft", "known_error": "In our r²SCAN tests on four faces of Fe and Ni, work functions were 0.25 to 1.0 eV too low, and Fe's mean surface energy matched measurement; other magnets' are untested."}, "notes": ["Those differ slightly, which adds to the error of any difference between the runs, and can by itself fail a check.", "The slab was started in the crystal's magnetic order, and no other was tried at the face.", "The surface stress is rough: in our test on one face of a metal, it went from 0.8 to 1.9 N/m with the mesh and the thickness.", "The moments are sizes, for each element's outermost atoms, however deep those lie. Each is within a sphere whose radius is about 0.4 of its atom's shortest bond, so a change in that bond at the face changes the value by that alone.", "The cut breaks 24.2 Sc–Mn (2.96 to 3.00 Å), 12.1 Mn–B (2.14 Å), 12.1 Sc–C (2.36 Å), 6.0 Mn–Mn (2.36 Å), 6.0 Sc–B (2.77 Å) and 6.0 Sc–Sc (3.29 Å) bonds per nm², for the two new faces together.", "The slab is bare and stoichiometric. A learned potential (PET-OMat) chose its cut and starting positions, from which r²SCAN relaxed it. A reconstruction may have been missed, and no other thickness was tried.", "The remaining notes are on the crystal's structure and ground state.", "r²SCAN can give a metal moments that are too large, or that the real one lacks, and can choose the wrong order."], "caution": "The crystal's structure or ground state is in some doubt; see the notes after the results.", "structure": {"cell": {"a": 3.287, "b": 10.073, "c": 6.575}, "sites": [["Sc", "4c", 0, 0.4586, 0.25], ["Mn", "8f", 0, 0.1764, 0.0627], ["B", "4c", 0, 0.7373, 0.25], ["C", "4a", 0, 0, 0]], "relaxed_in": "r²SCAN", "starting_structure": "a calculated one from the Alexandria database", "slab": {"atoms": 70, "thickness_A": 11.5, "surface_cell": {"a": 6.57, "b": 10.07, "gamma": 90.0}}}, "values": {"surface_energy_J_per_m2": 2.63, "work_function_eV": 3.81, "tensile_surface_stress_averaged_over_directions_N_per_m": 0.2, "outer_atoms_move_out_from_slab_middle_A": {"C": 0.06, "Mn": 0.09, "B": -0.25, "Sc": -0.25}, "moment_within_spheres_of_topmost_atoms_μB": {"Mn": 2.37}, "their_moment_within_spheres_in_the_crystal_μB": {"Mn": 1.55}}, "ground_state": {"method": "r²SCAN", "program": "dft", "energy_above_hull_meV_per_atom": 43, "magnetic_order": "antiferromagnetic", "kind_of_order_is_decided_in_this_method": false}, "notes_on_the_results": {"notes": ["The remaining notes are on the crystal's structure and ground state.", "The magnetic order is undecided, since the lowest states are too close to rank with confidence."]}, "run_times": {"this_property": ["The learned potential PET-OMat, first guess at the structure, which DFT may not use (10 atoms): 8 s on 4 vCPUs (Intel Xeon).", "The learned potential PET-OMat, screening and relaxations of candidate slabs, 3 runs (at most 96 atoms): from 42 s (1 face) to 3.6 min (14 faces) on 16 vCPUs, summing to 5.7 min.", "r²SCAN relaxation in a fixed cell (50 atoms, 28 k-points, spin-polarised, cell with vacuum, 7 steps): 5.3 min on 16 vCPUs (AMD EPYC).", "r²SCAN single point, 3 runs (spin-polarised): from 66 s (10 atoms, 2,160 k-points) to 4.8 min (50 atoms, 66 k-points, cell with vacuum) on 16 vCPUs, summing to 7.1 min.", "r²SCAN relaxation in a fixed cell, 2 runs (spin-polarised, cell with vacuum): 97 s (20 atoms, 121 k-points, 6 steps) and 3.1 min (70 atoms, 24 k-points, 5 steps) on 16 vCPUs (Intel Xeon).", "r²SCAN single point, 5 runs (spin-polarised): from 92 s (10 atoms, 2,890 k-points) to 5.5 min (40 atoms, 99 k-points, cell with vacuum) on 16 vCPUs (Intel Xeon), summing to 16 min.", "r²SCAN relaxation in a fixed cell (40 atoms, 42 k-points, spin-polarised, cell with vacuum, 6 steps): 75 min on 16 vCPUs (Intel Xeon).", "Together these used 30 vCPU-hours.", "These runs were for 4 cuts of its faces together."]}}